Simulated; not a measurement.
{"material": "amorphous Ga₀.₈La₀.₂O₀.₉₁N₀.₃₉ on GaN", "family": "amorphous insulators on GaN and silicon carbide", "design": {"channel": "GaN", "host": "Ga", "guest": "La", "share": 0.2, "nitrogen": 0.3}, "what": "one periodic stack of amorphous Ga₀.₈La₀.₂O₀.₉₁N₀.₃₉ and GaN(0001), with two interfaces", "formula": "Ga164La11H18N143O57", "method": "Quenched from the melt with the learned potential PET-MAD, and partly relaxed in r²SCAN with the channel's inner planes held. The barriers use this stack's line-up, HSE06 edges for the channel, and dielectric-dependent PBE0 edges for the vibrating glass. The channel is two mirrored halves, whose backs are capped with hydrogen and face each other across a gap.", "check_against_measurements": {"summary": "Barriers for holes were compared with 18 photoemission values from three groups, mostly of simple oxides on GaN. A change of insulator within one group's values was 0.63 eV off, against 1.03 eV for predicting no change, but among the metal oxides alone it was hardly better than predicting no change. Barriers for electrons failed the same check (1.6 eV off, no better than no change), and oxynitrides, the interface's own dipole and the other properties are unchecked.", "properties": {"barrier for holes": {"bar": "missed, with an error in a change of 0.63 eV, where 0.5 was allowed and predicting no change gives 1.03", "least_change_taken_as_resolved": "0.65 eV"}}, "failed": {"barrier for electrons": "an error in a change of 1.63 eV, against a bar of 0.50 and 1.60 for predicting no change"}}, "known_limit": "Against 12 measured cases on GaN and SiC, ten of this method's conduction edges were within about 0.8 eV, as often high as low. MgO's was about 3 eV too low, and that of an oxide of Al and Ti 1.5 eV too high. So a change in the barrier for electrons between insulators was no better than predicting none.", "caveats": ["By our own rule, a cell is partly crystallised if its cations' strongest Bragg peak is over half a perfect crystal's. Glassy ones have 0.15 to 0.4 of it, and some lie between.", "The hybrid's gaps of these glasses can miss those of real films by about 2 eV either way. Silica's is 9.9 eV against a measured 8.9 (Afanas'ev and Stesmans, 2000), and MgO's barriers on GaN are 2.3 eV for holes and 0.1 for electrons, against a measured 1.2 and 2.8 (Supardan and colleagues, 2019)."], "against_photoemission": "This very pair wasn't compared. In the check's Ga₂O₃ on GaN, the insulator's conduction edge over the channel's valence edge is 0.38 eV below one group's measured value, and the barrier for holes is within 0.1 eV of one group's measured value. Nitrogen moves the valence edge, and this design may miss by another amount.", "quench_ps": 13.8, "partly_crystallised": false, "strongest_bragg_peak_of_the_cations": 0.219, "barriers_ev": {"electrons": 0.925, "holes": -0.478}, "r2scan_gap_at_one_k_point_ev": 0.903, "largest_force_left_ev_angstrom": 0.05, "structure_from_learned_potential": {"lattice_angstrom": [[9.567, 5.524, 0.0], [-9.567, 5.524, 0.0], [0.0, 0.0, 48.042]], "sites_fractional": [["Ga", 0.9827, 0.476, 0.583], ["Ga", 0.1619, 0.8272, 0.584], ["Ga", 0.993, 0.9973, 0.5847], ["Ga", 0.1762, 0.3377, 0.5825], ["Ga", 0.3285, 0.6694, 0.5848], ["Ga", 0.3219, 0.1525, 0.585], ["Ga", 0.5004, 0.4991, 0.5804], ["Ga", 0.6616, 0.8305, 0.5847], ["Ga", 0.5124, 0.0067, 0.5881], ["Ga", 0.6593, 0.3316, 0.5817], ["Ga", 0.8357, 0.6676, 0.5837], ["Ga", 0.8444, 0.1829, 0.5836], ["N", 0.154, 0.6558, 0.5722], ["N", 0.3363, 0.9936, 0.5728], ["N", 0.1621, 0.1617, 0.5712], ["N", 0.3384, 0.5076, 0.5698], ["N", 0.4993, 0.8366, 0.5717], ["N", 0.4881, 0.3241, 0.5706], ["N", 0.6691, 0.6685, 0.5701], ["N", 0.8289, 0.003, 0.5731], ["N", 0.6698, 0.1701, 0.5704], ["N", 0.8289, 0.4976, 0.5702], ["N", 0.0, 0.8352, 0.5708], ["N", 0.0123, 0.3333, 0.5672], ["Ga", 0.1651, 0.6648, 0.5305], ["Ga", 0.3349, 0.9992, 0.5309], ["Ga", 0.166, 0.166, 0.5301], ["Ga", 0.3333, 0.5013, 0.5294], ["Ga", 0.5, 0.8344, 0.5307], ["Ga", 0.4979, 0.3314, 0.5295], ["Ga", 0.6675, 0.6677, 0.5296], ["Ga", 0.8328, 0.0007, 0.5307], ["Ga", 0.6665, 0.166, 0.53], ["Ga", 0.8333, 0.5001, 0.5295], ["Ga", 0.0003, 0.8338, 0.5299], ["Ga", 0.0015, 0.3333, 0.5282], ["N", 0.0, 0.5, 0.5166], ["N", 0.1667, 0.8333, 0.5166], ["N", 0.0, 0.0, 0.5166], ["N", 0.1667, 0.3333, 0.5166], ["N", 0.3333, 0.6667, 0.5166], ["N", 0.3333, 0.1667, 0.5166], ["N", 0.5, 0.5, 0.5166], ["N", 0.6667, 0.8333, 0.5166], ["N", 0.5, 0.0, 0.5166], ["N", 0.6667, 0.3333, 0.5166], ["N", 0.8333, 0.6667, 0.5166], ["N", 0.8333, 0.1667, 0.5166], ["Ga", 0.0, 0.5, 0.4759], ["Ga", 0.1667, 0.8333, 0.4759], ["Ga", 0.0, 0.0, 0.4759], ["Ga", 0.1667, 0.3333, 0.4759], ["Ga", 0.3333, 0.6667, 0.4759], ["Ga", 0.3333, 0.1667, 0.4759], ["Ga", 0.5, 0.5, 0.4759], ["Ga", 0.6667, 0.8333, 0.4759], ["Ga", 0.5, 0.0, 0.4759], ["Ga", 0.6667, 0.3333, 0.4759], ["Ga", 0.8333, 0.6667, 0.4759], ["Ga", 0.8333, 0.1667, 0.4759], ["N", 0.1667, 0.6667, 0.4626], ["N", 0.3333, 1.0, 0.4626], ["N", 0.1667, 0.1667, 0.4626], ["N", 0.3333, 0.5, 0.4626], ["N", 0.5, 0.8333, 0.4626], ["N", 0.5, 0.3333, 0.4626], ["N", 0.6667, 0.6667, 0.4626], ["N", 0.8333, 1.0, 0.4626], ["N", 0.6667, 0.1667, 0.4626], ["N", 0.8333, 0.5, 0.4626], ["N", 0.0, 0.8333, 0.4626], ["N", 1.0, 0.3333, 0.4626], ["Ga", 0.1667, 0.6667, 0.4218], ["Ga", 0.3333, 1.0, 0.4218], ["Ga", 0.1667, 0.1667, 0.4218], ["Ga", 0.3333, 0.5, 0.4218], ["Ga", 0.5, 0.8333, 0.4218], ["Ga", 0.5, 0.3333, 0.4218], ["Ga", 0.6667, 0.6667, 0.4218], ["Ga", 0.8333, 1.0, 0.4218], ["Ga", 0.6667, 0.1667, 0.4218], ["Ga", 0.8333, 0.5, 0.4218], ["Ga", 0.0, 0.8333, 0.4218], ["Ga", 1.0, 0.3333, 0.4218], ["N", 0.0, 0.5, 0.4085], ["N", 0.1667, 0.8333, 0.4085], ["N", 0.0, 0.0, 0.4085], ["N", 0.1667, 0.3333, 0.4085], ["N", 0.3333, 0.6667, 0.4085], ["N", 0.3333, 0.1667, 0.4085], ["N", 0.5, 0.5, 0.4085], ["N", 0.6667, 0.8333, 0.4085], ["N", 0.5, 0.0, 0.4085], ["N", 0.6667, 0.3333, 0.4085], ["N", 0.8333, 0.6667, 0.4085], ["N", 0.8333, 0.1667, 0.4085], ["Ga", 0.0, 0.5, 0.3678], ["Ga", 0.1667, 0.8333, 0.3678], ["Ga", 0.0, 0.0, 0.3678], ["Ga", 0.1667, 0.3333, 0.3678], ["Ga", 0.3333, 0.6667, 0.3678], ["Ga", 0.3333, 0.1667, 0.3678], ["Ga", 0.5, 0.5, 0.3678], ["Ga", 0.6667, 0.8333, 0.3678], ["Ga", 0.5, 0.0, 0.3678], ["Ga", 0.6667, 0.3333, 0.3678], ["Ga", 0.8333, 0.6667, 0.3678], ["Ga", 0.8333, 0.1667, 0.3678], ["N", 0.1667, 0.6667, 0.3545], ["N", 0.3333, 1.0, 0.3545], ["N", 0.1667, 0.1667, 0.3545], ["N", 0.3333, 0.5, 0.3545], ["N", 0.5, 0.8333, 0.3545], ["N", 0.5, 0.3333, 0.3545], ["N", 0.6667, 0.6667, 0.3545], ["N", 0.8333, 1.0, 0.3545], ["N", 0.6667, 0.1667, 0.3545], ["N", 0.8333, 0.5, 0.3545], ["N", 0.0, 0.8333, 0.3545], ["N", 1.0, 0.3333, 0.3545], ["H", 0.3333, 1.0, 0.3332], ["H", 0.1667, 0.1667, 0.3332], ["H", 0.3333, 0.5, 0.3332], ["H", 0.5, 0.8333, 0.3332], ["H", 0.6667, 0.6667, 0.3332], ["H", 0.6667, 0.1667, 0.3332], ["H", 0.8333, 0.5, 0.3332], ["H", 0.0, 0.8333, 0.3332], ["H", 1.0, 0.3333, 0.3332], ["Ga", 0.002, 0.4979, 0.9982], ["Ga", 0.1721, 0.8373, 0.9994], ["Ga", 0.005, 0.9982, 0.0052], ["Ga", 0.1715, 0.3307, 0.0011], ["Ga", 0.333, 0.6621, 0.9992], ["Ga", 0.339, 0.1661, 0.0009], ["Ga", 0.5083, 0.5058, 0.9974], ["Ga", 0.6704, 0.8279, 0.0021], ["Ga", 0.5054, 0.994, 0.0004], ["Ga", 0.6659, 0.3297, 0.0], ["Ga", 0.8358, 0.6592, 0.0042], ["Ga", 0.8347, 0.1653, 0.9986], ["N", 0.1667, 0.6651, 0.0119], ["N", 0.3407, 0.0006, 0.0136], ["N", 0.1731, 0.1663, 0.0145], ["N", 0.337, 0.4989, 0.0123], ["N", 0.5, 0.826, 0.0135], ["N", 0.5034, 0.3368, 0.0129], ["N", 0.6694, 0.662, 0.015], ["N", 0.8364, 0.0018, 0.0141], ["N", 0.6699, 0.1643, 0.0128], ["N", 0.8355, 0.4909, 0.0135], ["N", 0.0044, 0.8299, 0.0147], ["N", 0.0029, 0.3316, 0.012], ["Ga", 0.1665, 0.6664, 0.0534], ["Ga", 0.3343, 0.0001, 0.0541], ["Ga", 0.1686, 0.1676, 0.055], ["Ga", 0.3348, 0.5006, 0.0536], ["Ga", 0.4994, 0.8323, 0.0542], ["Ga", 0.5008, 0.3348, 0.0537], ["Ga", 0.6658, 0.6654, 0.0549], ["Ga", 0.8329, 0.0008, 0.0546], ["Ga", 0.6671, 0.1664, 0.0539], ["Ga", 0.8337, 0.4976, 0.0544], ["Ga", 0.0013, 0.8326, 0.0551], ["Ga", 1.0, 0.3331, 0.0535], ["N", 0.0, 0.5, 0.0674], ["N", 0.1667, 0.8333, 0.0674], ["N", 0.0, 0.0, 0.0674], ["N", 0.1667, 0.3333, 0.0674], ["N", 0.3333, 0.6667, 0.0674], ["N", 0.3333, 0.1667, 0.0674], ["N", 0.5, 0.5, 0.0674], ["N", 0.6667, 0.8333, 0.0674], ["N", 0.5, 0.0, 0.0674], ["N", 0.6667, 0.3333, 0.0674], ["N", 0.8333, 0.6667, 0.0674], ["N", 0.8333, 0.1667, 0.0674], ["Ga", 0.0, 0.5, 0.1081], ["Ga", 0.1667, 0.8333, 0.1081], ["Ga", 0.0, 0.0, 0.1081], ["Ga", 0.1667, 0.3333, 0.1081], ["Ga", 0.3333, 0.6667, 0.1081], ["Ga", 0.3333, 0.1667, 0.1081], ["Ga", 0.5, 0.5, 0.1081], ["Ga", 0.6667, 0.8333, 0.1081], ["Ga", 0.5, 0.0, 0.1081], ["Ga", 0.6667, 0.3333, 0.1081], ["Ga", 0.8333, 0.6667, 0.1081], ["Ga", 0.8333, 0.1667, 0.1081], ["N", 0.1667, 0.6667, 0.1214], ["N", 0.3333, 1.0, 0.1214], ["N", 0.1667, 0.1667, 0.1214], ["N", 0.3333, 0.5, 0.1214], ["N", 0.5, 0.8333, 0.1214], ["N", 0.5, 0.3333, 0.1214], ["N", 0.6667, 0.6667, 0.1214], ["N", 0.8333, 1.0, 0.1214], ["N", 0.6667, 0.1667, 0.1214], ["N", 0.8333, 0.5, 0.1214], ["N", 0.0, 0.8333, 0.1214], ["N", 1.0, 0.3333, 0.1214], ["Ga", 0.1667, 0.6667, 0.1622], ["Ga", 0.3333, 1.0, 0.1622], ["Ga", 0.1667, 0.1667, 0.1622], ["Ga", 0.3333, 0.5, 0.1622], ["Ga", 0.5, 0.8333, 0.1622], ["Ga", 0.5, 0.3333, 0.1622], ["Ga", 0.6667, 0.6667, 0.1622], ["Ga", 0.8333, 1.0, 0.1622], ["Ga", 0.6667, 0.1667, 0.1622], ["Ga", 0.8333, 0.5, 0.1622], ["Ga", 0.0, 0.8333, 0.1622], ["Ga", 1.0, 0.3333, 0.1622], ["N", 0.0, 0.5, 0.1755], ["N", 0.1667, 0.8333, 0.1755], ["N", 0.0, 0.0, 0.1755], ["N", 0.1667, 0.3333, 0.1755], ["N", 0.3333, 0.6667, 0.1755], ["N", 0.3333, 0.1667, 0.1755], ["N", 0.5, 0.5, 0.1755], ["N", 0.6667, 0.8333, 0.1755], ["N", 0.5, 0.0, 0.1755], ["N", 0.6667, 0.3333, 0.1755], ["N", 0.8333, 0.6667, 0.1755], ["N", 0.8333, 0.1667, 0.1755], ["Ga", 0.0, 0.5, 0.2162], ["Ga", 0.1667, 0.8333, 0.2162], ["Ga", 0.0, 0.0, 0.2162], ["Ga", 0.1667, 0.3333, 0.2162], ["Ga", 0.3333, 0.6667, 0.2162], ["Ga", 0.3333, 0.1667, 0.2162], ["Ga", 0.5, 0.5, 0.2162], ["Ga", 0.6667, 0.8333, 0.2162], ["Ga", 0.5, 0.0, 0.2162], ["Ga", 0.6667, 0.3333, 0.2162], ["Ga", 0.8333, 0.6667, 0.2162], ["Ga", 0.8333, 0.1667, 0.2162], ["N", 0.1667, 0.6667, 0.2296], ["N", 0.3333, 1.0, 0.2296], ["N", 0.1667, 0.1667, 0.2296], ["N", 0.3333, 0.5, 0.2296], ["N", 0.5, 0.8333, 0.2296], ["N", 0.5, 0.3333, 0.2296], ["N", 0.6667, 0.6667, 0.2296], ["N", 0.8333, 1.0, 0.2296], ["N", 0.6667, 0.1667, 0.2296], ["N", 0.8333, 0.5, 0.2296], ["N", 0.0, 0.8333, 0.2296], ["N", 1.0, 0.3333, 0.2296], ["H", 0.3333, 1.0, 0.2508], ["H", 0.1667, 0.1667, 0.2508], ["H", 0.3333, 0.5, 0.2508], ["H", 0.5, 0.8333, 0.2508], ["H", 0.6667, 0.6667, 0.2508], ["H", 0.6667, 0.1667, 0.2508], ["H", 0.8333, 0.5, 0.2508], ["H", 0.0, 0.8333, 0.2508], ["H", 1.0, 0.3333, 0.2508], ["N", 0.2701, 0.8496, 0.8155], ["N", 0.5171, 0.9889, 0.9598], ["O", 0.0135, 0.9922, 0.9657], ["N", 0.0735, 0.4098, 0.9104], ["O", 0.9752, 0.4044, 0.7175], ["N", 0.107, 0.97, 0.6807], ["O", 0.0577, 0.2923, 0.6693], ["Ga", 0.9242, 0.473, 0.6851], ["Ga", 0.9197, 0.4038, 0.8148], ["N", 0.2358, 0.5698, 0.8545], ["Ga", 0.3412, 0.8423, 0.9458], ["O", 0.7133, 0.5837, 0.8358], ["Ga", 0.5709, 0.6822, 0.9343], ["O", 0.6364, 0.2473, 0.7357], ["N", 0.7783, 0.284, 0.6743], ["N", 0.8939, 0.3183, 0.6152], ["Ga", 0.4182, 0.0081, 0.7969], ["La", 0.3721, 0.3014, 0.6537], ["La", 0.0509, 0.0291, 0.8371], ["Ga", 0.0621, 0.4662, 0.8713], ["Ga", 0.8216, 0.9266, 0.7584], ["Ga", 0.2832, 0.9809, 0.6914], ["Ga", 0.8783, 0.1742, 0.6818], ["Ga", 0.1189, 0.1295, 0.7035], ["O", 0.9616, 0.1401, 0.7126], ["La", 0.2322, 0.4882, 0.7036], ["O", 0.4237, 0.4492, 0.8489], ["Ga", 0.9693, 0.1952, 0.7988], ["N", 0.5401, 0.8382, 0.8279], ["O", 0.3665, 0.7225, 0.7135], ["O", 0.638, 0.3359, 0.621], ["O", 0.5664, 0.5273, 0.7247], ["N", 0.7732, 0.7726, 0.6795], ["O", 0.9672, 0.9631, 0.6242], ["Ga", 0.3391, 0.7372, 0.8335], ["Ga", 0.4636, 0.6306, 0.6337], ["Ga", 0.6731, 0.9726, 0.9437], ["Ga", 0.0061, 0.1427, 0.9505], ["Ga", 0.4439, 0.1073, 0.8762], ["O", 0.6128, 0.4546, 0.67], ["O", 0.7948, 0.0868, 0.752], ["O", 0.9992, 0.4881, 0.9582], ["La", 0.5264, 0.8712, 0.6721], ["Ga", 0.6828, 0.5113, 0.6354], ["N", 0.3374, 0.6868, 0.6242], ["Ga", 0.9701, 0.2623, 0.7436], ["Ga", 0.8575, 0.8226, 0.9546], ["O", 0.3578, 0.1808, 0.9616], ["Ga", 0.8049, 0.8773, 0.647], ["N", 0.7249, 0.527, 0.7791], ["N", 0.511, 0.5121, 0.9569], ["O", 0.202, 0.3633, 0.6207], ["O", 0.9215, 0.85, 0.7368], ["Ga", 0.8365, 0.9188, 0.9005], ["Ga", 0.2086, 0.7186, 0.6437], ["Ga", 0.2647, 0.4402, 0.781], ["O", 0.4397, 0.163, 0.6853], ["N", 0.843, 0.1568, 0.9563], ["O", 0.4379, 0.4414, 0.776], ["O", 0.2509, 0.0273, 0.8707], ["La", 0.5364, 0.3568, 0.8149], ["N", 0.934, 0.3334, 0.7807], ["N", 0.3167, 0.628, 0.792], ["La", 0.6265, 0.7094, 0.8559], ["Ga", 0.6235, 0.0697, 0.7454], ["O", 0.614, 0.0941, 0.8688], ["Ga", 0.6191, 0.6037, 0.6901], ["O", 0.577, 0.0518, 0.6253], ["O", 0.108, 0.2616, 0.8629], ["La", 0.7332, 0.5115, 0.9279], ["Ga", 0.2391, 0.4093, 0.84], ["O", 0.6555, 0.3174, 0.9606], ["Ga", 0.3542, 0.3422, 0.9457], ["O", 0.46, 0.6015, 0.6718], ["O", 0.3073, 0.859, 0.6692], ["Ga", 0.6532, 0.0388, 0.8333], ["Ga", 0.6161, 0.2041, 0.6974], ["Ga", 0.6147, 0.5951, 0.762], ["O", 0.8637, 0.8931, 0.8647], ["O", 0.5092, 0.5003, 0.6201], ["O", 0.0782, 0.5422, 0.6595], ["O", 0.2822, 0.3024, 0.6959], ["O", 0.6004, 0.0304, 0.7063], ["O", 0.9025, 0.8072, 0.9183], ["Ga", 0.1796, 0.689, 0.7921], ["Ga", 0.1425, 0.2841, 0.8994], ["O", 0.3639, 0.1354, 0.7838], ["Ga", 0.0566, 0.3729, 0.6369], ["O", 0.7769, 0.0233, 0.6595], ["O", 0.1433, 0.7166, 0.7556], ["O", 0.1696, 0.3759, 0.7467], ["O", 0.3211, 0.6651, 0.9593], ["Ga", 0.9288, 0.7992, 0.6998], ["N", 0.8917, 0.3945, 0.8527], ["N", 0.6531, 0.7748, 0.7697], ["O", 0.5822, 0.1425, 0.8145], ["O", 0.7801, 0.3411, 0.9106], ["O", 0.5865, 0.5719, 0.9011], ["O", 0.8438, 0.6581, 0.9659], ["O", 0.1357, 0.812, 0.6234], ["O", 0.1888, 0.1209, 0.737], ["O", 0.8402, 0.0944, 0.8266], ["Ga", 0.1191, 0.958, 0.6401], ["O", 0.299, 0.9589, 0.728], ["O", 0.971, 0.8369, 0.8091], ["O", 0.2017, 0.8691, 0.9617], ["N", 0.6465, 0.8587, 0.9104], ["O", 0.2256, 0.7427, 0.9163], ["O", 0.8314, 0.6593, 0.622], ["O", 0.9839, 0.5875, 0.803], ["O", 0.9767, 0.0487, 0.7803], ["Ga", 0.7188, 0.2311, 0.6355], ["La", 0.1732, 0.9728, 0.9161], ["Ga", 0.7245, 0.2926, 0.8726], ["Ga", 0.3305, 0.8179, 0.7397], ["Ga", 0.1634, 0.5729, 0.934], ["Ga", 0.9023, 0.3255, 0.9341], ["O", 0.9208, 0.62, 0.7029], ["N", 0.3084, 0.2902, 0.9089], ["Ga", 0.5094, 0.7895, 0.7869], ["Ga", 0.4576, 0.3907, 0.8836], ["O", 0.2736, 0.1118, 0.6234], ["La", 0.1269, 0.9454, 0.7674], ["La", 0.8953, 0.5131, 0.7517], ["O", 0.0047, 0.0949, 0.9131], ["O", 0.6415, 0.7956, 0.6241], ["N", 0.4772, 0.9282, 0.7667], ["N", 0.1686, 0.297, 0.8082], ["O", 0.4194, 0.0658, 0.9151], ["Ga", 0.844, 0.6523, 0.8076], ["N", 0.5568, 0.3042, 0.8705], ["Ga", 0.5063, 0.1511, 0.9476], ["O", 0.1726, 0.3014, 0.9618], ["N", 0.6922, 0.827, 0.9633], ["La", 0.4181, 0.2737, 0.7393]]}, "structure_after_r2scan": {"lattice_angstrom": [[9.567, 5.524, 0.0], [-9.567, 5.524, 0.0], [0.0, 0.0, 48.042]], "sites_fractional": [["Ga", 0.9801, 0.4765, 0.5833], ["Ga", 0.1605, 0.8291, 0.5843], ["Ga", 0.9921, 0.9992, 0.5848], ["Ga", 0.1742, 0.3388, 0.5827], ["Ga", 0.3268, 0.6709, 0.5849], ["Ga", 0.3211, 0.1545, 0.5853], ["Ga", 0.499, 0.5009, 0.5808], ["Ga", 0.6609, 0.8323, 0.5847], ["Ga", 0.5115, 0.0085, 0.588], ["Ga", 0.6583, 0.3333, 0.582], ["Ga", 0.8345, 0.6689, 0.5838], ["Ga", 0.843, 0.1847, 0.5837], ["N", 0.1521, 0.6572, 0.5722], ["N", 0.335, 0.9952, 0.5726], ["N", 0.1612, 0.1632, 0.5711], ["N", 0.3371, 0.5089, 0.5697], ["N", 0.4984, 0.8379, 0.5715], ["N", 0.4871, 0.326, 0.5705], ["N", 0.668, 0.6699, 0.5701], ["N", 0.828, 0.0046, 0.5728], ["N", 0.6691, 0.1722, 0.5702], ["N", 0.8276, 0.4988, 0.57], ["N", 0.9988, 0.8368, 0.5707], ["N", 0.011, 0.3348, 0.5671], ["Ga", 0.1645, 0.6648, 0.5308], ["Ga", 0.3348, 0.9995, 0.5312], ["Ga", 0.1659, 0.1663, 0.5303], ["Ga", 0.3332, 0.5015, 0.5296], ["Ga", 0.4999, 0.8347, 0.5309], ["Ga", 0.4976, 0.3316, 0.5297], ["Ga", 0.6675, 0.6679, 0.5298], ["Ga", 0.8326, 0.001, 0.5308], ["Ga", 0.6664, 0.1663, 0.5301], ["Ga", 0.8331, 0.5002, 0.5296], ["Ga", 0.0001, 0.834, 0.5301], ["Ga", 0.0015, 0.3335, 0.5283], ["N", 0.0, 0.5, 0.5166], ["N", 0.1667, 0.8333, 0.5166], ["N", 0.0, 0.0, 0.5166], ["N", 0.1667, 0.3333, 0.5166], ["N", 0.3333, 0.6667, 0.5166], ["N", 0.3333, 0.1667, 0.5166], ["N", 0.5, 0.5, 0.5166], ["N", 0.6667, 0.8333, 0.5166], ["N", 0.5, 0.0, 0.5166], ["N", 0.6667, 0.3333, 0.5166], ["N", 0.8333, 0.6667, 0.5166], ["N", 0.8333, 0.1667, 0.5166], ["Ga", 0.0, 0.5, 0.4759], ["Ga", 0.1667, 0.8333, 0.4759], ["Ga", 0.0, 0.0, 0.4759], ["Ga", 0.1667, 0.3333, 0.4759], ["Ga", 0.3333, 0.6667, 0.4759], ["Ga", 0.3333, 0.1667, 0.4759], ["Ga", 0.5, 0.5, 0.4759], ["Ga", 0.6667, 0.8333, 0.4759], ["Ga", 0.5, 0.0, 0.4759], ["Ga", 0.6667, 0.3333, 0.4759], ["Ga", 0.8333, 0.6667, 0.4759], ["Ga", 0.8333, 0.1667, 0.4759], ["N", 0.1667, 0.6667, 0.4626], ["N", 0.3333, 1.0, 0.4626], ["N", 0.1667, 0.1667, 0.4626], ["N", 0.3333, 0.5, 0.4626], ["N", 0.5, 0.8333, 0.4626], ["N", 0.5, 0.3333, 0.4626], ["N", 0.6667, 0.6667, 0.4626], ["N", 0.8333, 1.0, 0.4626], ["N", 0.6667, 0.1667, 0.4626], ["N", 0.8333, 0.5, 0.4626], ["N", 0.0, 0.8333, 0.4626], ["N", 1.0, 0.3333, 0.4626], ["Ga", 0.1667, 0.6667, 0.4218], ["Ga", 0.3333, 1.0, 0.4218], ["Ga", 0.1667, 0.1667, 0.4218], ["Ga", 0.3333, 0.5, 0.4218], ["Ga", 0.5, 0.8333, 0.4218], ["Ga", 0.5, 0.3333, 0.4218], ["Ga", 0.6667, 0.6667, 0.4218], ["Ga", 0.8333, 1.0, 0.4218], ["Ga", 0.6667, 0.1667, 0.4218], ["Ga", 0.8333, 0.5, 0.4218], ["Ga", 0.0, 0.8333, 0.4218], ["Ga", 1.0, 0.3333, 0.4218], ["N", 0.0, 0.5, 0.4085], ["N", 0.1667, 0.8333, 0.4085], ["N", 0.0, 0.0, 0.4085], ["N", 0.1667, 0.3333, 0.4085], ["N", 0.3333, 0.6667, 0.4085], ["N", 0.3333, 0.1667, 0.4085], ["N", 0.5, 0.5, 0.4085], ["N", 0.6667, 0.8333, 0.4085], ["N", 0.5, 0.0, 0.4085], ["N", 0.6667, 0.3333, 0.4085], ["N", 0.8333, 0.6667, 0.4085], ["N", 0.8333, 0.1667, 0.4085], ["Ga", 0.0, 0.5, 0.3678], ["Ga", 0.1667, 0.8333, 0.3678], ["Ga", 0.0, 0.0, 0.3678], ["Ga", 0.1667, 0.3333, 0.3678], ["Ga", 0.3333, 0.6667, 0.3678], ["Ga", 0.3333, 0.1667, 0.3678], ["Ga", 0.5, 0.5, 0.3678], ["Ga", 0.6667, 0.8333, 0.3678], ["Ga", 0.5, 0.0, 0.3678], ["Ga", 0.6667, 0.3333, 0.3678], ["Ga", 0.8333, 0.6667, 0.3678], ["Ga", 0.8333, 0.1667, 0.3678], ["N", 0.1667, 0.6667, 0.3545], ["N", 0.3333, 1.0, 0.3545], ["N", 0.1667, 0.1667, 0.3545], ["N", 0.3333, 0.5, 0.3545], ["N", 0.5, 0.8333, 0.3545], ["N", 0.5, 0.3333, 0.3545], ["N", 0.6667, 0.6667, 0.3545], ["N", 0.8333, 1.0, 0.3545], ["N", 0.6667, 0.1667, 0.3545], ["N", 0.8333, 0.5, 0.3545], ["N", 0.0, 0.8333, 0.3545], ["N", 1.0, 0.3333, 0.3545], ["H", 0.3333, 1.0, 0.3332], ["H", 0.1667, 0.1667, 0.3332], ["H", 0.3333, 0.5, 0.3332], ["H", 0.5, 0.8333, 0.3332], ["H", 0.6667, 0.6667, 0.3332], ["H", 0.6667, 0.1667, 0.3332], ["H", 0.8333, 0.5, 0.3332], ["H", 0.0, 0.8333, 0.3332], ["H", 1.0, 0.3333, 0.3332], ["Ga", 0.0012, 0.5004, 0.9982], ["Ga", 0.1708, 0.8392, 0.999], ["Ga", 0.0037, 0.9996, 0.0043], ["Ga", 0.1694, 0.3318, 0.0008], ["Ga", 0.3318, 0.6641, 0.9985], ["Ga", 0.3375, 0.1678, 0.0007], ["Ga", 0.5061, 0.5064, 0.9969], ["Ga", 0.6692, 0.8292, 0.0018], ["Ga", 0.5036, 0.9956, 0.0004], ["Ga", 0.665, 0.3318, 0.9997], ["Ga", 0.8345, 0.6609, 0.0033], ["Ga", 0.8334, 0.1672, 0.9982], ["N", 0.1664, 0.6674, 0.012], ["N", 0.3394, 0.0025, 0.0137], ["N", 0.1714, 0.1672, 0.0144], ["N", 0.3349, 0.5004, 0.0122], ["N", 0.499, 0.8274, 0.0135], ["N", 0.5024, 0.3382, 0.0131], ["N", 0.6682, 0.6629, 0.0148], ["N", 0.8357, 0.0035, 0.014], ["N", 0.6689, 0.1662, 0.0129], ["N", 0.8346, 0.4933, 0.0134], ["N", 0.0029, 0.8315, 0.0144], ["N", 0.0016, 0.3333, 0.0121], ["Ga", 0.1666, 0.6667, 0.0532], ["Ga", 0.3342, 0.0005, 0.054], ["Ga", 0.1683, 0.1676, 0.0548], ["Ga", 0.3345, 0.5008, 0.0533], ["Ga", 0.4991, 0.8322, 0.054], ["Ga", 0.5007, 0.335, 0.0535], ["Ga", 0.6657, 0.6653, 0.0546], ["Ga", 0.833, 0.0011, 0.0544], ["Ga", 0.6671, 0.1667, 0.0537], ["Ga", 0.8335, 0.4981, 0.0541], ["Ga", 0.001, 0.8327, 0.0547], ["Ga", 0.9997, 0.3332, 0.0533], ["N", 0.0, 0.5, 0.0674], ["N", 0.1667, 0.8333, 0.0674], ["N", 0.0, 0.0, 0.0674], ["N", 0.1667, 0.3333, 0.0674], ["N", 0.3333, 0.6667, 0.0674], ["N", 0.3333, 0.1667, 0.0674], ["N", 0.5, 0.5, 0.0674], ["N", 0.6667, 0.8333, 0.0674], ["N", 0.5, 0.0, 0.0674], ["N", 0.6667, 0.3333, 0.0674], ["N", 0.8333, 0.6667, 0.0674], ["N", 0.8333, 0.1667, 0.0674], ["Ga", 0.0, 0.5, 0.1081], ["Ga", 0.1667, 0.8333, 0.1081], ["Ga", 0.0, 0.0, 0.1081], ["Ga", 0.1667, 0.3333, 0.1081], ["Ga", 0.3333, 0.6667, 0.1081], ["Ga", 0.3333, 0.1667, 0.1081], ["Ga", 0.5, 0.5, 0.1081], ["Ga", 0.6667, 0.8333, 0.1081], ["Ga", 0.5, 0.0, 0.1081], ["Ga", 0.6667, 0.3333, 0.1081], ["Ga", 0.8333, 0.6667, 0.1081], ["Ga", 0.8333, 0.1667, 0.1081], ["N", 0.1667, 0.6667, 0.1214], ["N", 0.3333, 1.0, 0.1214], ["N", 0.1667, 0.1667, 0.1214], ["N", 0.3333, 0.5, 0.1214], ["N", 0.5, 0.8333, 0.1214], ["N", 0.5, 0.3333, 0.1214], ["N", 0.6667, 0.6667, 0.1214], ["N", 0.8333, 1.0, 0.1214], ["N", 0.6667, 0.1667, 0.1214], ["N", 0.8333, 0.5, 0.1214], ["N", 0.0, 0.8333, 0.1214], ["N", 1.0, 0.3333, 0.1214], ["Ga", 0.1667, 0.6667, 0.1622], ["Ga", 0.3333, 1.0, 0.1622], ["Ga", 0.1667, 0.1667, 0.1622], ["Ga", 0.3333, 0.5, 0.1622], ["Ga", 0.5, 0.8333, 0.1622], ["Ga", 0.5, 0.3333, 0.1622], ["Ga", 0.6667, 0.6667, 0.1622], ["Ga", 0.8333, 1.0, 0.1622], ["Ga", 0.6667, 0.1667, 0.1622], ["Ga", 0.8333, 0.5, 0.1622], ["Ga", 0.0, 0.8333, 0.1622], ["Ga", 1.0, 0.3333, 0.1622], ["N", 0.0, 0.5, 0.1755], ["N", 0.1667, 0.8333, 0.1755], ["N", 0.0, 0.0, 0.1755], ["N", 0.1667, 0.3333, 0.1755], ["N", 0.3333, 0.6667, 0.1755], ["N", 0.3333, 0.1667, 0.1755], ["N", 0.5, 0.5, 0.1755], ["N", 0.6667, 0.8333, 0.1755], ["N", 0.5, 0.0, 0.1755], ["N", 0.6667, 0.3333, 0.1755], ["N", 0.8333, 0.6667, 0.1755], ["N", 0.8333, 0.1667, 0.1755], ["Ga", 0.0, 0.5, 0.2162], ["Ga", 0.1667, 0.8333, 0.2162], ["Ga", 0.0, 0.0, 0.2162], ["Ga", 0.1667, 0.3333, 0.2162], ["Ga", 0.3333, 0.6667, 0.2162], ["Ga", 0.3333, 0.1667, 0.2162], ["Ga", 0.5, 0.5, 0.2162], ["Ga", 0.6667, 0.8333, 0.2162], ["Ga", 0.5, 0.0, 0.2162], ["Ga", 0.6667, 0.3333, 0.2162], ["Ga", 0.8333, 0.6667, 0.2162], ["Ga", 0.8333, 0.1667, 0.2162], ["N", 0.1667, 0.6667, 0.2296], ["N", 0.3333, 1.0, 0.2296], ["N", 0.1667, 0.1667, 0.2296], ["N", 0.3333, 0.5, 0.2296], ["N", 0.5, 0.8333, 0.2296], ["N", 0.5, 0.3333, 0.2296], ["N", 0.6667, 0.6667, 0.2296], ["N", 0.8333, 1.0, 0.2296], ["N", 0.6667, 0.1667, 0.2296], ["N", 0.8333, 0.5, 0.2296], ["N", 0.0, 0.8333, 0.2296], ["N", 1.0, 0.3333, 0.2296], ["H", 0.3333, 1.0, 0.2508], ["H", 0.1667, 0.1667, 0.2508], ["H", 0.3333, 0.5, 0.2508], ["H", 0.5, 0.8333, 0.2508], ["H", 0.6667, 0.6667, 0.2508], ["H", 0.6667, 0.1667, 0.2508], ["H", 0.8333, 0.5, 0.2508], ["H", 0.0, 0.8333, 0.2508], ["H", 1.0, 0.3333, 0.2508], ["N", 0.2638, 0.861, 0.8144], ["N", 0.5139, 0.9922, 0.9602], ["O", 0.008, 0.9944, 0.965], ["N", 0.0685, 0.4148, 0.9111], ["O", 0.9705, 0.4149, 0.7167], ["N", 0.1044, 0.9785, 0.6806], ["O", 0.0552, 0.3013, 0.6695], ["Ga", 0.9206, 0.4826, 0.6844], ["Ga", 0.9144, 0.419, 0.8138], ["N", 0.2321, 0.5821, 0.8539], ["Ga", 0.339, 0.8495, 0.9451], ["O", 0.7025, 0.595, 0.8351], ["Ga", 0.5615, 0.6835, 0.9343], ["O", 0.633, 0.2587, 0.7351], ["N", 0.7755, 0.2927, 0.6737], ["N", 0.892, 0.3207, 0.6148], ["Ga", 0.4156, 0.0185, 0.7967], ["La", 0.3672, 0.3073, 0.6543], ["La", 0.013, 0.0347, 0.834], ["Ga", 0.0568, 0.4597, 0.8704], ["Ga", 0.8172, 0.9356, 0.7587], ["Ga", 0.2802, 0.9889, 0.6913], ["Ga", 0.8746, 0.1836, 0.6817], ["Ga", 0.1143, 0.1384, 0.7036], ["O", 0.9559, 0.1473, 0.7122], ["La", 0.2284, 0.4975, 0.7041], ["O", 0.4125, 0.4476, 0.8488], ["Ga", 0.9636, 0.2133, 0.797], ["N", 0.5325, 0.8485, 0.8278], ["O", 0.3658, 0.7336, 0.7135], ["O", 0.6377, 0.3411, 0.6208], ["O", 0.5653, 0.5364, 0.7247], ["N", 0.7702, 0.7818, 0.6792], ["O", 0.9652, 0.9675, 0.624], ["Ga", 0.331, 0.7534, 0.8342], ["Ga", 0.4642, 0.6383, 0.6339], ["Ga", 0.6679, 0.9752, 0.9441], ["Ga", 0.0013, 0.1451, 0.9495], ["Ga", 0.4454, 0.113, 0.877], ["O", 0.611, 0.4616, 0.6702], ["O", 0.7909, 0.0963, 0.7517], ["O", 0.9976, 0.4925, 0.9588], ["La", 0.5246, 0.876, 0.6742], ["Ga", 0.681, 0.5152, 0.6356], ["N", 0.3343, 0.6896, 0.6241], ["Ga", 0.9625, 0.2731, 0.7428], ["Ga", 0.8532, 0.825, 0.9536], ["O", 0.3571, 0.1862, 0.9618], ["Ga", 0.8031, 0.8882, 0.6471], ["N", 0.7176, 0.5319, 0.7791], ["N", 0.5034, 0.5135, 0.9569], ["O", 0.1972, 0.3657, 0.6205], ["O", 0.9161, 0.8565, 0.737], ["Ga", 0.8226, 0.9207, 0.9001], ["Ga", 0.209, 0.726, 0.6438], ["Ga", 0.2592, 0.4492, 0.7803], ["O", 0.4361, 0.1708, 0.6846], ["N", 0.8398, 0.1603, 0.9564], ["O", 0.4323, 0.4496, 0.776], ["O", 0.2535, 0.0278, 0.8718], ["La", 0.5312, 0.3623, 0.8147], ["N", 0.9261, 0.3468, 0.7795], ["N", 0.3112, 0.6374, 0.79], ["La", 0.604, 0.7087, 0.8555], ["Ga", 0.6202, 0.0809, 0.7453], ["O", 0.614, 0.1017, 0.8692], ["Ga", 0.618, 0.6116, 0.6902], ["O", 0.575, 0.0571, 0.6247], ["O", 0.0922, 0.2888, 0.8633], ["La", 0.7262, 0.5143, 0.9269], ["Ga", 0.2354, 0.423, 0.8389], ["O", 0.6541, 0.3205, 0.9607], ["Ga", 0.348, 0.3432, 0.9453], ["O", 0.458, 0.6094, 0.6719], ["O", 0.3059, 0.8668, 0.6691], ["Ga", 0.6481, 0.0472, 0.8333], ["Ga", 0.6133, 0.2155, 0.6969], ["Ga", 0.609, 0.603, 0.7622], ["O", 0.8389, 0.8959, 0.8638], ["O", 0.5077, 0.5057, 0.6201], ["O", 0.0736, 0.5493, 0.6583], ["O", 0.2782, 0.311, 0.6959], ["O", 0.6013, 0.0434, 0.7061], ["O", 0.8907, 0.8091, 0.917], ["Ga", 0.1752, 0.6982, 0.7915], ["Ga", 0.1353, 0.2888, 0.8994], ["O", 0.3633, 0.1475, 0.7833], ["Ga", 0.0554, 0.381, 0.6371], ["O", 0.7756, 0.0348, 0.6586], ["O", 0.139, 0.7288, 0.7548], ["O", 0.1623, 0.3816, 0.7461], ["O", 0.3192, 0.6708, 0.959], ["Ga", 0.9263, 0.81, 0.6997], ["N", 0.887, 0.4055, 0.8519], ["N", 0.6486, 0.7834, 0.7699], ["O", 0.5783, 0.1525, 0.8149], ["O", 0.7775, 0.347, 0.9107], ["O", 0.575, 0.5729, 0.9017], ["O", 0.8403, 0.6611, 0.9651], ["O", 0.1357, 0.8189, 0.6232], ["O", 0.1831, 0.1273, 0.7369], ["O", 0.8356, 0.1061, 0.8253], ["Ga", 0.117, 0.9636, 0.6403], ["O", 0.3004, 0.9718, 0.7279], ["O", 0.9585, 0.8451, 0.8079], ["O", 0.1997, 0.874, 0.9618], ["N", 0.6343, 0.8603, 0.911], ["O", 0.2206, 0.7485, 0.9162], ["O", 0.8307, 0.66, 0.6217], ["O", 0.9801, 0.6021, 0.8024], ["O", 0.9706, 0.0598, 0.7809], ["Ga", 0.7167, 0.235, 0.6356], ["La", 0.1672, 0.9734, 0.9141], ["Ga", 0.7228, 0.3014, 0.8721], ["Ga", 0.3273, 0.828, 0.7399], ["Ga", 0.159, 0.5788, 0.9336], ["Ga", 0.8987, 0.3312, 0.9345], ["O", 0.9187, 0.6311, 0.7017], ["N", 0.2987, 0.2894, 0.9085], ["Ga", 0.5036, 0.7984, 0.7868], ["Ga", 0.4492, 0.3917, 0.8834], ["O", 0.2712, 0.118, 0.6233], ["La", 0.1234, 0.9537, 0.7676], ["La", 0.8882, 0.5266, 0.7508], ["O", 0.9948, 0.0977, 0.9121], ["O", 0.6414, 0.8007, 0.6237], ["N", 0.4748, 0.9391, 0.7665], ["N", 0.1595, 0.3083, 0.8078], ["O", 0.4176, 0.068, 0.9157], ["Ga", 0.8354, 0.6599, 0.8073], ["N", 0.5537, 0.3104, 0.8715], ["Ga", 0.5038, 0.1544, 0.9479], ["O", 0.1676, 0.3011, 0.9619], ["N", 0.6886, 0.8287, 0.9631], ["La", 0.4139, 0.2811, 0.7398]]}, "definitions": "The barrier for holes is the channel's valence edge less the insulator's, and that for electrons is the insulator's conduction edge less the channel's. By our own rule, the glass's valence edge passes over one filled level for every 20 anions, which in oxides usually puts it 0.2 to 0.7 eV under the highest, and with nitrogen can put it further. Its conduction edge passes over up to as many empty levels that are spread over fewer than ten atoms.", "run_times": ["r²SCAN and HSE06 on the channel's crystal (4 atoms): 11 s on 16 vCPUs (Intel Xeon).", "melt, quench and vibrations of the glass with PET-MAD, 6 runs (115 atoms): 2,557 to 3,181 s each on 4 vCPUs (AMD EPYC).", "r²SCAN relaxation of the glass in the DFT code, 6 runs (115 atoms): 214 to 681 s each on 16 vCPUs (Intel Xeon).", "levels of the glass in the DFT code, once with HSE06 and twice with dielectric-dependent PBE0, 6 runs (115 atoms): 589 to 1,550 s each on 16 vCPUs (Intel Xeon).", "melt and quench of the insulator on the channel with PET-MAD, 10 runs (303 atoms): 1,294 to 3,641 s each on 16 vCPUs (AMD EPYC).", "r²SCAN relaxation of the stack in the DFT code, 10 runs (393 atoms): 434 to 1,323 s each on 16 vCPUs (Intel Xeon)."]}